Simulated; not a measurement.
{"formula": "Pr2Pd2Cd", "space_group": "P4/mbm", "property": "optical response and colour of a metal", "method": {"name": "r²SCAN", "program": "our DFT code", "known_error": "In our tests on 21 metals, its reflectance near 633 nm missed the measured one by 4 percentage points in the median, but by 19 to 28 in copper, TiN and AuAl₂, and in an earlier test by 38 in VN."}, "notes": ["The spectrum is that of independent particles, without local fields or spin–orbit coupling. The free electrons' damping isn't calculated, but taken as 0.1 eV. The transitions between bands are smeared by 0.1 eV, and their lifetimes, which would smooth peaks and dips, are left out.", "A reflectance is a flat surface's at normal incidence, and the colour is that of its mirror reflection in daylight. They and ε are means over polarisations. The film is free-standing and has that mean ε, and the sunlight is AM1.5G. The sphere is far smaller than the wavelength, and a value for a range is a mean over photon energy. The dip is the lowest clear local minimum from 390 to 750 nm, and its place is only rough.", "The 4f electrons of Pr are held in the core, so every transition from or to them is missing.", "The lowest plasmon is taken as the first energy at which ε₁ rises through zero with an ε₂ under 2, or under 5 if that zero is sharp. The strongest peak of energy loss can lie far higher. Over 8 eV ε₁ often grazes zero, so the plasmon can be many eV wide, and another zero could have counted. Its energy hasn't been tested against measurement.", "The remaining notes are on the crystal's structure and ground state.", "Pr is calculated as trivalent, with its 4f electrons held in the core, so their moment and levels are left out. Its PAW file is pslibrary's, regenerated with an added f projector that was set by agreement with VASP."], "structure": {"cell": {"a": 7.825, "c": 3.936}, "sites": [["Pr", "4g", 0.1749, 0.6749, 0], ["Pd", "4h", 0.3733, 0.8733, 0.5], ["Cd", "2b", 0, 0, 0.5]], "relaxed_in": "r²SCAN", "starting_structure": "a calculated one from the Materials Project"}, "values": {"unscreened_plasma_energy_of_free_electrons_eV": 3.62, "polarisation_of_plasmon_and_onset": "none, as they are those of the mean ε", "lowest_plasmon_eV": 10.61, "interband_onset_eV": null, "reflectance_percent": {"450 nm": 46, "550 nm": 53, "633 nm": 51, "650 nm": 52}, "permittivity_at_633_nm": {"ε1": -2.5, "ε2": 13}, "dip_in_reflectance": {"wavelength_nm": 460, "reflectance_percent": 46}, "interband_ε2": {"0.5 eV": 67, "0.75 eV": 53, "1 eV": 44, "1.25 eV": 27, "1.5 eV": 18, "2 eV": 13, "3 eV": 13, "5 eV": 6.4}, "plasmonic_quality_−ε1/ε2_at_633_nm": 0.19, "colour_CIELAB": {"L*": 77, "a*": -4, "b*": 5, "C*": 6}, "sunlight_absorbed_by_an_opaque_piece_percent": 41, "daylight_through_a_10_nm_film_percent": 31, "width_of_hyperbolic_range_eV": 0.0, "absorption_of_a_small_sphere_in_water_um2_per_um3": {"400 to 700 nm": 19, "700 to 1350 nm": 6.0}, "mean_interband_ε2_from_800_to_2500_nm": 40}, "ground_state": {"method": "r²SCAN", "program": "our DFT code", "energy_above_hull_meV_per_atom": 0, "magnetic_order_without_4f_moments": "none"}, "notes_on_the_results": {"notes": ["The free electrons' plasma energy is 3.62 eV (3.6 across c and 3.7 along c). With the transitions between bands, the lowest plasmon lies at 10.61 eV, where the mean ε₁ rises through zero and ε₂, with the free electrons' part, is 0.92.", "The mean ε₂ of the transitions between bands is already over 1 at 0.3 eV, the lowest energy that is looked at, so no onset is given. A clear window, in which it stays under 1 just above the plasmon, is looked for only where the plasmon lies under 5 eV.", "At 633 nm, by axis, ε is −4.4 + 15i across c and 1.3 + 10i along c. Depending on the polarisation, it reflects 56% across c and 40% along c, a contrast of 16 points.", "The absorption of a small sphere of it in water has no strong, clear peak between 0.5 and 5 eV, but rises to 75 μm² per μm³ by 5 eV. The sphere's plasmon needs ε₁ near −3.5 and a small ε₂.", "From 1.92 eV to 2.84 eV, ε₁ is negative for one polarisation and positive for another. But to count as hyperbolic it has to be larger in size than ε₂ in both, and no such range is 0.05 eV wide. Within that stretch it comes nearest at 2.24 eV, where ε is −4.8 + 14i across c and 6.1 + 18i along c."]}, "run_times": {"this_property": ["Our DFT code, r²SCAN single point with independent-particle optics (10 atoms, 252 k-points, 108 empty bands): 47 min on 4 vCPUs (AMD EPYC)."]}}